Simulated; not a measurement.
{"formula": "Ru2MoAl", "space_group": "P4/mmm", "property": "optical response and colour of a metal", "method": {"name": "r²SCAN", "program": "dft", "known_error": "In our tests on 21 metals, its reflectance near 633 nm missed the measured one by 4 percentage points in the median, but by 19 to 28 in copper, TiN and AuAl₂, and in an earlier test by 38 in VN."}, "notes": ["The spectrum is that of independent particles, without local fields or spin–orbit coupling. The free electrons' damping isn't calculated, but taken as 0.1 eV. The transitions between bands are smeared by 0.1 eV, and their lifetimes, which would smooth peaks and dips, are left out.", "A reflectance is a flat surface's at normal incidence, and the colour is that of its mirror reflection in daylight. They and ε are means over polarisations. The film is free-standing and has that mean ε, and the sunlight is AM1.5G. The sphere is far smaller than the wavelength, and a value for a range is a mean over photon energy. The dip is the lowest clear local minimum from 390 to 750 nm, and its place is only rough.", "The lowest plasmon is taken as the first energy at which ε₁ rises through zero with an ε₂ under 2, or under 5 if that zero is sharp."], "structure": {"cell": {"a": 2.978, "c": 6.272}, "sites": [["Ru", "2g", 0, 0, 0.2606], ["Mo", "1c", 0.5, 0.5, 0], ["Al", "1d", 0.5, 0.5, 0.5]], "relaxed_in": "r²SCAN", "starting_structure": "a calculated one from the Open Quantum Materials Database"}, "values": {"unscreened_plasma_energy_of_free_electrons_eV": 5.73, "least_unscreened_plasma_energy_over_polarisations_eV": 3.11, "polarisation_of_plasmon_and_onset": "across c", "lowest_plasmon_eV": null, "interband_onset_eV": null, "reflectance_percent": {"450 nm": 55, "550 nm": 56, "633 nm": 57, "650 nm": 57}, "permittivity_at_633_nm": {"ε1": 8.4, "ε2": 30}, "dip_in_reflectance": {"wavelength_nm": 440, "reflectance_percent": 55}, "interband_ε2": {"0.5 eV": 15, "0.75 eV": 12, "1 eV": 9.3, "1.25 eV": 17, "1.5 eV": 31, "2 eV": 29, "3 eV": 26, "5 eV": 10}, "colour_CIELAB": {"L*": 80, "a*": 0, "b*": 1, "C*": 1}, "sunlight_absorbed_by_an_opaque_piece_percent": 41, "daylight_through_a_10_nm_film_percent": 15, "width_of_hyperbolic_range_eV": 0.26, "absorption_of_a_small_sphere_in_water_um2_per_um3": {"400 to 700 nm": 8.4, "700 to 1350 nm": 3.7}, "mean_interband_ε2_from_800_to_2500_nm": 16}, "ground_state": {"method": "r²SCAN", "program": "dft", "energy_above_hull_meV_per_atom": 35, "magnetic_order": "none"}, "notes_on_the_results": {"notes": ["The free electrons' plasma energy is 5.73 eV (6.7 across c and 3.1 along c). The plasmon is given for light polarised across c, where the crystal conducts best. That polarisation's ε₁ first rises through zero at 1.10 eV, but with an ε₂ of 16 that is too damped to count as a plasmon. That polarisation has no plasmon up to 24 eV.", "Up to 8 eV, the mean ε₂ of the transitions between bands has local peaks of 36 at 1.7 eV and 29 at 3.6 eV. For light polarised across c, the ε₂ of the transitions between bands is already over 1 at 0.3 eV, the lowest energy that is looked at, so no onset is given.", "Between 0.5 and 5 eV, a small sphere of it in water absorbs with its most prominent peak at 1.07 eV, where its cross-section for each volume is 5.1 μm² per μm³ and ε is −3.0 + 16i for the polarisation that absorbs most. By 5 eV that cross-section has risen further, to 46. The sphere's plasmon needs ε₁ near −3.5 and a small ε₂.", "From 0.70 eV to 0.96 eV the crystal is hyperbolic: ε₁ is negative for one polarisation and positive for another, and in both larger in size than ε₂. The loss matters least at 0.76 eV, where ε is −49 + 25i across c and 13 + 6.5i along c. Its lower end is set by the positive ε₁, and just beyond it ε is 7.6 + 8.2i along c. Its upper end is set by the negative ε₁, and just beyond it ε is −14 + 15i across c."]}, "run_times": {"this_property": ["r²SCAN single point with independent-particle optics (4 atoms, 1,000 k-points, 59 bands, k·p interpolation between the k-points): 45 s on 4 vCPUs (AMD EPYC)."]}}